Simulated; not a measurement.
{"material": "amorphous Sb₄₃Ge₁₁Se₂₅Te₂₁", "nominal_atomic_percent": {"Ge": 11.0, "Sb": 43.0, "Se": 25.0, "Te": 21.0}, "how_its_cells_were_made": "A learned potential (a NEP) cooled 6 melts of about 100 atoms (starting temperature 1200 K) at 0.7 to 6.3 K/ps, under 0.3 GPa, and another, PET-MAD, annealed them. VASP, in r²SCAN+rVV10 without spin, then relaxed each glass's atoms and volume at 0 K. The melts were cooled under a load, which was chosen to bring six trial glasses near their measured densities. So fast a quench leaves more disorder than a real glass has, and the composition may really crystallise or unmix.", "cells": 6, "density": {"method": "The volume that VASP's r²SCAN+rVV10 gave after the learned potential's quench.", "known_error": "It was about 4% under the measured density in 32 chalcogenide glasses and films.", "g_per_cm3": 5.6}, "thermal_conductivity": {"method": "Calculated by the harmonic theory of Allen and Feldman, in r²SCAN+rVV10 without spin, by our plane-wave PAW DFT code. That relaxed each cell's atoms again at its volume, to 0.003 eV/Å, and found its force constants by perturbation theory, at 300 eV and Γ. They were interpolated to 4×4×4 wavevectors, with the long-ranged forces of the Born charges. A mode's diffusivity sums its couplings to the others by the heat flux, and we gave that sum's delta function a Gaussian's standard deviation of 0.3 to 0.32 meV, which is four spacings of the lower half of the modes. The modes have Bose–Einstein statistics, and the structure is frozen at every temperature. Anharmonicity, the long free paths of sound waves, any electrons' heat and a film's interfaces are left out.", "known_error": "It usually reads low, and it failed its check on changes. For about 35 chalcogenide glasses and films at room temperature, it gave a median of about 0.75 of the measured value, and 0.6 to 1.15 for eight in ten. Most bulk selenides read about 0.7, as did Ge₂Sb₂Te₅, the best-measured film, while one laboratory's films and two Te-rich glasses mostly read high. It followed the changes among bulk Ge–Ga–Se glasses, but among like tellurides it did worse than assuming none. Other temperatures are unchecked, and many such glasses soften or crystallise below 600 K.", "numerical_tests": "In tests on about ten chalcogenide cells, another k-point moved the value at 300 K by up to 4%, and the recommended 500 eV by about 1% at most. Leaving out the Born charges' forces lowered it by 2 to 6%. VASP's force constants, with our own sum, gave 7% more in one cell. Twice the atoms moved GeSe₂'s by −1 ± 3%.", "at_300_k_w_per_m_k": 0.158, "its_standard_error_over_the_cells": 0.003, "by_cell_at_300_k_w_per_m_k": {"1": 0.147, "2": 0.156, "3": 0.163, "4": 0.171, "5": 0.158, "6": 0.154}, "thermal_diffusivity_at_300_k_mm2_per_s": 0.125, "by_temperature_w_per_m_k": {"100 K": 0.147, "150 K": 0.154, "200 K": 0.156, "250 K": 0.157, "300 K": 0.158, "400 K": 0.159, "500 K": 0.159, "600 K": 0.159}}, "minimum_thermal_conductivity": {"method": "Cahill and Pohl's formula, for comparison, with the speeds of sound from Voigt's averages of VASP's r²SCAN+rVV10 elastic constants. For those a learned potential proposed how the ions follow a strain.", "known_error": "It reads high. For about 35 chalcogenides, the value at 300 K was a median 1.3 times the measured one, and 1.1 to 2.1 for eight in ten. Such cells' Young's moduli average about 14% under the measured ones, so the speeds are probably a little low.", "longitudinal_and_transverse_speeds_km_per_s": [2.4, 1.3], "at_300_k_w_per_m_k": 0.27, "at_high_temperature_w_per_m_k": 0.28}, "thermodynamics": {"method": "Our harmonic sums over the same r²SCAN+rVV10 modes of our DFT code, at constant volume.", "known_error": "They weren't checked against measurements. They leave out anharmonicity, expansion, the glass transition and the configurational entropy.", "heat_capacity_j_per_g_k": {"100 K": 0.185, "150 K": 0.208, "200 K": 0.218, "250 K": 0.223, "300 K": 0.226, "400 K": 0.229, "500 K": 0.231, "600 K": 0.232}, "vibrational_entropy_at_300_k_j_per_k_and_mole_of_atoms": 46.4, "zero_point_energy_mev_per_atom": 20.4}, "vibrations": {"method": "Our sums over the same harmonic r²SCAN+rVV10 modes and Allen–Feldman diffusivities of our DFT code, with the cells pooled. A participation ratio is 1 where all atoms share a mode's energy equally.", "known_error": "They weren't checked against measurements. In four cells of various glasses, VASP's wavenumbers agreed within about 5 cm⁻¹ (root mean square). So small a cell describes the lowest band poorly, and overstates a localised mode's participation ratio.", "columns": ["per cent of the modes", "their mean diffusivity in mm²/s", "per cent of the conductivity at 300 K", "their mean participation ratio at Γ", "per cent of the infrared intensity at Γ, by the Born charges of every cell"], "by_wavenumber_per_cm": {"0 to 20": [2.7, 0.478, 10.6, 0.39, 0.8], "20 to 40": [10.4, 0.295, 25.3, 0.48, 4.3], "40 to 60": [14.7, 0.213, 25.7, 0.5, 6.7], "60 to 80": [14.1, 0.153, 17.7, 0.46, 9.3], "80 to 100": [10.3, 0.095, 8.0, 0.34, 11.3], "100 to 120": [6.4, 0.063, 3.3, 0.21, 11.2], "120 to 140": [6.6, 0.043, 2.3, 0.17, 11.1], "140 to 160": [11.0, 0.04, 3.5, 0.21, 11.8], "160 to 180": [8.5, 0.033, 2.2, 0.17, 10.6], "180 to 200": [5.0, 0.023, 0.9, 0.1, 7.7], "200 to 220": [4.5, 0.013, 0.4, 0.07, 6.0], "220 to 240": [2.5, 0.004, 0.1, 0.04, 2.8], "240 to 260": [1.5, 0.004, 0.0, 0.04, 2.6], "260 to 280": [1.3, 0.003, 0.0, 0.03, 2.5], "280 to 300": [0.5, 0.002, 0.0, 0.03, 0.9], "300 to 320": [0.1, 0.0, 0.0, 0.03, 0.3]}}, "dielectric_response": {"method": "Perturbation theory in r²SCAN+rVV10 by our DFT code, on one shifted k-point, with the ions' part from the harmonic modes at Γ. One soft mode can dominate that part in a cell, so these are medians over every cell.", "known_error": "These weren't checked against measurements, and defect levels in a quenched cell's gap can inflate them. In 99 chalcogenide cells the electronic constant was a median 6% above that of a method in VASP, and the static one 9%. In every cell, the program warned that the k-points may be too few for this response.", "electronic_dielectric_constant": 18.2, "static_dielectric_constant": 40.5, "mean_born_charges_e": {"Ge": 2.02, "Sb": 2.02, "Se": -2.49, "Te": -2.06}}, "notes_on_the_results": {"remarks": ["1 of the 6 melts showed Bragg peaks at first, and ended amorphous only when cooled again, faster."]}, "run_times": ["r²SCAN+rVV10 relaxation, perturbation theory with a field and Allen–Feldman sums in our DFT code, 6 runs (99 to 101 atoms): 1,170 to 3,248 s each on 16 vCPUs (AMD EPYC)."]}